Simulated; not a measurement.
{"material": "Al₀.₅₆₂₅Ga₀.₄₃₇₅N/In₀.₁₈₇₅Al₀.₈₁₂₅N on GaN(10−10)", "family": "junctions of wurtzite nitrides and oxides", "design": {"substrate": "GaN", "face": "10-10", "first": "Al0.5625Ga0.4375N", "second": "In0.1875Al0.8125N"}, "junction": "Al₀.₅₆₂₅Ga₀.₄₃₇₅N/In₀.₁₈₇₅Al₀.₈₁₂₅N on GaN(10−10)", "substrate": "GaN", "face": "10-10", "method": "VASP 6.6.1, with our DFT code for larger cells. Each layer is strained to the substrate's lattice and relaxed in r²SCAN+rVV10. Its band edges are HSE06's, plus the shift that spin–orbit coupling gives the valence edge in r²SCAN. A superlattice of the two, relaxed in r²SCAN, lines them up. An alloy's conduction edge is the centre of its lowest unfolded valley. For the second layer, our DFT code then relaxed the small cell and several random ones of 256 atoms in r²SCAN+rVV10, under the same strain, and calculated their levels in HSE06. The random cells' mean edges take the place of the small cell's. They are lined up with that cell by the mean potential at their atoms. The two programs' energies are matched at the small cell's highest filled and lowest empty levels, and our DFT code's unfolded weights are scaled to match VASP's in the small cell. The superlattice, the spin–orbit shift and the structures that are shown are the small cell's.", "check_against_measurements": {"summary": "Against ten measured wurtzite junctions, all with GaN or ZnO as one side, changes in the barrier for holes were worse than predicting none. That comes from ScAlN on GaN, which missed a second-hand value (Jin et al., 2020, as quoted by Lonergan et al., 2026) by 0.79 eV. Our DFT code gives the same barrier within 0.01, and the cause is unchecked. Scandium was left out of these rules after that was seen. The other nine missed by 0.07 on average, where their measured barriers average only 0.11 and none is over 0.25, so they miss the bar too. Of four barriers for electrons, two came out at about half the measured value, and one at over twice it. Larger barriers are unchecked, and the gaps weren't scored.", "properties": {"barrier for electrons": {"bar": "missed, with only four measured junctions against the six needed, which were 0.18 eV off on barriers that average 0.33", "least_change_taken_as_resolved": "0.35 eV"}, "barrier for holes": {"bar": "missed, with an error in a change of 0.25 eV, or 0.09 without one junction with scandium, where predicting no change has 0.17 and the bar is half of that", "least_change_taken_as_resolved": "0.35 eV"}}, "failed": {"barrier for holes, counting one junction with scandium, which was then left out of the family": "an error in a change of 0.25 eV, against a bar of 0.09 and 0.17 for predicting no change"}}, "limits": "The atoms are at rest and the interfaces abrupt. Each layer is taken as coherent and uniform, whether or not it could be grown so. This method's gaps are mostly too small, by up to about 0.3 eV in cubic III–V compounds, 0.5 in cubic II–VI ones and 0.9 in ZnO, so it can close a narrow gap that is really open. In the second layer, the small cell lines indium up in a chain, which tends to lift and split its top valence levels. That is why the edges are from larger cells. The splitting and the structures that are shown, the superlattice's too, have the chain, and aren't the random alloy's. The random cells' standard errors are only from the scatter between them, and their edges aren't known to have converged with their size. In the second layer, the highest level of some random cells is a tail state with little of Γ's weight, and their band itself lies lower. The alloy of the first layer has only its small cell. An alloy's small cell can split its top valence bands without any strain, which lifts its valence edge. The small cell also mixes the valleys, so the conduction edge can lie 0.3 eV or more above the cell's lowest level, and is then uncertain by about 0.1. The check against measurements was made without the larger cells, so it doesn't test that step.", "definition": "A barrier is the step in energy that a carrier meets in passing from the first layer into the second, as the mean of the superlattice's two interfaces. For electrons it is the second layer's conduction edge less the first's, and for holes the first layer's valence edge less the second's.", "barriers_eV": {"HSE06": {"electrons": -0.36, "holes": 0.043}, "HSE06 with spin–orbit coupling": {"electrons": -0.36, "holes": 0.045}}, "alignment_as_calculated": "of type II, with electrons in the second layer and holes in the first, whose edges lie 3.76 eV apart, though its smaller barrier is near enough to zero for the method's error to change the type", "first_layer": {"material": "Al0.5625Ga0.4375N", "cell": "one special quasirandom structure of 32 atoms", "unstrained_a_by_Vegards_law_A": 3.137, "mean_strain_in_plane_percent": 1.89, "strain_along_growth_axis_percent": -1.1, "mean_tensile_stress_in_plane_GPa": 7.5, "mean_bond_lengths_A": {"Al–N": 1.909, "Ga–N": 1.96}, "band_gap_eV": {"HSE06": 4.117, "HSE06 with spin–orbit coupling": 4.117}, "HSE06_valleys_above_conduction_edge_eV": {"Γ": [0.0], "U": [1.51, 1.43, 1.51], "K": [1.95], "M": [2.57, 2.23, 2.56]}, "r2SCAN_splitting_of_top_two_valence_bands_by_strain_and_the_cells_low_symmetry_eV": 0.139, "structure_before_relaxing": {"cell_A": [[10.362, 0.0, 0.0], [0.0, 6.364, 0.0], [0.0, -3.182, 5.373]], "symbols": ["Al", "N", "Al", "N", "Ga", "N", "Al", "N", "Al", "N", "Ga", "N", "Ga", "N", "Al", "N", "Ga", "N", "Al", "N", "Al", "N", "Ga", "N", "Al", "N", "Ga", "N", "Al", "N", "Ga", "N"], "positions_A": [[1.295, 0.0, 1.791], [3.238, 0.0, 1.791], [3.886, 1.591, 0.895], [0.648, 1.591, 0.895], [1.295, -1.591, 4.477], [3.238, -1.591, 4.477], [3.886, 0.0, 3.582], [0.648, 0.0, 3.582], [1.295, 3.182, 1.791], [3.238, 3.182, 1.791], [3.886, 4.773, 0.895], [0.648, 4.773, 0.895], [1.295, 1.591, 4.477], [3.238, 1.591, 4.477], [3.886, 3.182, 3.582], [0.648, 3.182, 3.582], [6.476, 0.0, 1.791], [8.419, 0.0, 1.791], [9.067, 1.591, 0.895], [5.829, 1.591, 0.895], [6.476, -1.591, 4.477], [8.419, -1.591, 4.477], [9.067, 0.0, 3.582], [5.829, 0.0, 3.582], [6.476, 3.182, 1.791], [8.419, 3.182, 1.791], [9.067, 4.773, 0.895], [5.829, 4.773, 0.895], [6.476, 1.591, 4.477], [8.419, 1.591, 4.477], [9.067, 3.182, 3.582], [5.829, 3.182, 3.582]]}, "structure_after_relaxing": {"cell_A": [[10.362, 0.0, 0.0], [0.0, 6.364, 0.0], [0.0, -3.182, 5.374]], "symbols": ["Al", "N", "Al", "N", "Ga", "N", "Al", "N", "Al", "N", "Ga", "N", "Ga", "N", "Al", "N", "Ga", "N", "Al", "N", "Al", "N", "Ga", "N", "Al", "N", "Ga", "N", "Al", "N", "Ga", "N"], "positions_A": [[1.299, 0.01, 1.784], [3.228, 0.039, 1.798], [3.882, 1.594, 0.902], [0.634, 1.594, 0.942], [1.32, -1.591, 4.478], [3.307, -1.593, 4.463], [3.893, -0.001, 3.58], [0.669, -0.001, 3.56], [1.301, 3.174, 1.786], [3.223, 3.143, 1.801], [3.886, 4.77, 0.909], [0.698, 4.771, 0.947], [1.322, 1.594, 4.471], [3.296, 1.593, 4.425], [3.902, 3.183, 3.578], [0.66, 3.185, 3.558], [6.47, 0.009, 1.786], [8.439, 0.036, 1.756], [9.063, 1.597, 0.895], [5.797, 1.628, 0.892], [6.444, -1.59, 4.479], [8.373, -1.591, 4.507], [9.058, -0.002, 3.593], [5.812, -0.001, 3.628], [6.462, 3.173, 1.79], [8.38, 3.142, 1.757], [9.067, 4.765, 0.901], [5.861, 4.738, 0.896], [6.445, 1.59, 4.47], [8.36, 1.589, 4.467], [9.047, 3.182, 3.587], [5.832, 3.183, 3.591]]}}, "second_layer": {"material": "In0.1875Al0.8125N", "cell": "one special quasirandom structure of 32 atoms, and 12 random cells of 256 for its edges", "unstrained_a_by_Vegards_law_A": 3.184, "mean_strain_in_plane_percent": 0.66, "strain_along_growth_axis_percent": -0.38, "mean_tensile_stress_in_plane_GPa": 2.2, "mean_bond_lengths_A": {"Al–N": 1.912, "In–N": 2.106}, "band_gap_eV": {"HSE06": 3.8, "HSE06 with spin–orbit coupling": 3.803}, "standard_errors_of_the_random_cells_mean_eV": {"valence_edge": 0.019, "conduction_edge": 0.006, "gap": 0.023}, "small_cells_HSE06_valleys_above_its_own_conduction_edge_eV": {"Γ": [0.0], "U": [1.66, 1.72, 1.66], "K": [2.1], "M": [2.5, 2.56, 2.5]}, "small_cells_r2SCAN_splitting_of_top_two_valence_bands_by_strain_and_its_low_symmetry_eV": 0.304, "small_cells_own_highest_level_above_the_valence_edge_eV": 0.227, "structure_before_relaxing": {"cell_A": [[10.362, 0.0, 0.0], [0.0, 6.364, 0.0], [0.0, -3.182, 5.493]], "symbols": ["In", "N", "Al", "N", "Al", "N", "Al", "N", "In", "N", "Al", "N", "Al", "N", "In", "N", "Al", "N", "Al", "N", "Al", "N", "Al", "N", "Al", "N", "Al", "N", "Al", "N", "Al", "N"], "positions_A": [[1.295, 0.0, 1.831], [3.238, 0.0, 1.831], [3.886, 1.591, 0.916], [0.648, 1.591, 0.916], [1.295, -1.591, 4.578], [3.238, -1.591, 4.578], [3.886, 0.0, 3.662], [0.648, 0.0, 3.662], [1.295, 3.182, 1.831], [3.238, 3.182, 1.831], [3.886, 4.773, 0.916], [0.648, 4.773, 0.916], [1.295, 1.591, 4.578], [3.238, 1.591, 4.578], [3.886, 3.182, 3.662], [0.648, 3.182, 3.662], [6.476, 0.0, 1.831], [8.419, 0.0, 1.831], [9.067, 1.591, 0.916], [5.829, 1.591, 0.916], [6.476, -1.591, 4.578], [8.419, -1.591, 4.578], [9.067, 0.0, 3.662], [5.829, 0.0, 3.662], [6.476, 3.182, 1.831], [8.419, 3.182, 1.831], [9.067, 4.773, 0.916], [5.829, 4.773, 0.916], [6.476, 1.591, 4.578], [8.419, 1.591, 4.578], [9.067, 3.182, 3.662], [5.829, 3.182, 3.662]]}, "structure_after_relaxing": {"cell_A": [[10.362, 0.0, 0.0], [0.0, 6.364, 0.0], [0.0, -3.182, 5.494]], "symbols": ["In", "N", "Al", "N", "Al", "N", "Al", "N", "In", "N", "Al", "N", "Al", "N", "In", "N", "Al", "N", "Al", "N", "Al", "N", "Al", "N", "Al", "N", "Al", "N", "Al", "N", "Al", "N"], "positions_A": [[1.328, -0.0, 1.825], [3.49, -0.0, 1.828], [3.978, 1.603, 0.889], [0.466, 1.575, 0.777], [1.21, -1.573, 4.594], [3.155, -1.462, 4.664], [3.906, 0.0, 3.705], [0.558, 0.0, 3.787], [1.275, 3.182, 1.809], [3.412, 3.182, 1.688], [3.978, 4.761, 0.889], [0.467, 4.789, 0.777], [1.21, 1.573, 4.594], [3.155, 1.462, 4.664], [3.928, 3.182, 3.711], [0.587, 3.182, 3.804], [6.457, 0.0, 1.836], [8.383, -0.0, 1.844], [8.971, 1.584, 0.902], [5.898, 1.594, 0.894], [6.527, -1.576, 4.572], [8.409, -1.579, 4.567], [9.015, 0.0, 3.674], [5.844, 0.0, 3.684], [6.52, 3.182, 1.812], [8.43, 3.182, 1.83], [8.971, 4.78, 0.902], [5.898, 4.77, 0.894], [6.527, 1.576, 4.572], [8.409, 1.579, 4.567], [9.007, 3.182, 3.682], [6.061, 3.182, 3.664]]}}, "superlattice_before_relaxing": {"cell_A": [[10.362, 0.0, 0.0], [0.0, 6.364, 0.0], [0.0, 0.0, 21.735]], "symbols": ["Al", "N", "Al", "N", "Ga", "N", "Al", "N", "Al", "N", "Ga", "N", "Ga", "N", "Al", "N", "Ga", "N", "Al", "N", "Al", "N", "Ga", "N", "Al", "N", "Ga", "N", "Al", "N", "Ga", "N", "Al", "N", "Al", "N", "Ga", "N", "Al", "N", "Al", "N", "Ga", "N", "Ga", "N", "Al", "N", "Ga", "N", "Al", "N", "Al", "N", "Ga", "N", "Al", "N", "Ga", "N", "Al", "N", "Ga", "N", "In", "N", "Al", "N", "Al", "N", "Al", "N", "In", "N", "Al", "N", "Al", "N", "In", "N", "Al", "N", "Al", "N", "Al", "N", "Al", "N", "Al", "N", "Al", "N", "Al", "N", "Al", "N", "In", "N", "Al", "N", "Al", "N", "Al", "N", "In", "N", "Al", "N", "Al", "N", "In", "N", "Al", "N", "Al", "N", "Al", "N", "Al", "N", "Al", "N", "Al", "N", "Al", "N", "Al", "N"], "positions_A": [[1.299, 0.01, 1.784], [3.228, 0.039, 1.798], [3.882, 1.594, 0.902], [0.634, 1.594, 0.942], [1.32, 4.773, 4.478], [3.307, 4.771, 4.463], [3.893, 6.363, 3.58], [0.669, 6.363, 3.56], [1.301, 3.174, 1.786], [3.223, 3.143, 1.801], [3.886, 4.77, 0.909], [0.698, 4.771, 0.947], [1.322, 1.594, 4.471], [3.296, 1.593, 4.425], [3.902, 3.183, 3.578], [0.66, 3.185, 3.558], [6.47, 0.009, 1.786], [8.439, 0.036, 1.756], [9.063, 1.597, 0.895], [5.797, 1.628, 0.892], [6.444, 4.774, 4.479], [8.373, 4.773, 4.507], [9.058, 6.362, 3.593], [5.812, 6.363, 3.628], [6.462, 3.173, 1.79], [8.38, 3.142, 1.757], [9.067, 4.765, 0.901], [5.861, 4.738, 0.896], [6.445, 1.59, 4.47], [8.36, 1.589, 4.467], [9.047, 3.182, 3.587], [5.832, 3.183, 3.591], [1.299, 3.192, 7.157], [3.228, 3.221, 7.171], [3.882, 4.776, 6.276], [0.634, 4.776, 6.316], [1.32, 1.591, 9.851], [3.307, 1.589, 9.837], [3.893, 3.181, 8.953], [0.669, 3.181, 8.934], [1.301, 6.356, 7.159], [3.223, 6.325, 7.175], [3.886, 1.588, 6.283], [0.698, 1.589, 6.32], [1.322, 4.776, 9.844], [3.296, 4.775, 9.798], [3.902, 0.001, 8.951], [0.66, 0.003, 8.932], [6.47, 3.191, 7.159], [8.439, 3.218, 7.13], [9.063, 4.779, 6.269], [5.797, 4.81, 6.265], [6.444, 1.592, 9.852], [8.373, 1.591, 9.881], [9.058, 3.18, 8.966], [5.812, 3.181, 9.002], [6.462, 6.355, 7.164], [8.38, 6.324, 7.131], [9.067, 1.583, 6.275], [5.861, 1.556, 6.27], [6.445, 4.772, 9.844], [8.36, 4.771, 9.841], [9.047, 0.0, 8.96], [5.832, 0.001, 8.965], [1.328, 6.364, 12.572], [3.49, 0.0, 12.575], [3.978, 1.603, 11.636], [0.466, 1.575, 11.525], [1.21, 4.791, 15.342], [3.155, 4.902, 15.411], [3.906, 0.0, 14.453], [0.558, 0.0, 14.535], [1.275, 3.182, 12.556], [3.412, 3.182, 12.435], [3.978, 4.761, 11.636], [0.467, 4.789, 11.525], [1.21, 1.573, 15.342], [3.155, 1.462, 15.411], [3.928, 3.182, 14.458], [0.587, 3.182, 14.551], [6.457, 0.0, 12.583], [8.383, 0.0, 12.591], [8.971, 1.584, 11.649], [5.898, 1.594, 11.641], [6.527, 4.788, 15.319], [8.409, 4.785, 15.314], [9.015, 0.0, 14.421], [5.844, 0.0, 14.431], [6.52, 3.182, 12.56], [8.43, 3.182, 12.577], [8.971, 4.78, 11.649], [5.898, 4.77, 11.641], [6.527, 1.576, 15.319], [8.409, 1.579, 15.314], [9.007, 3.182, 14.429], [6.061, 3.182, 14.412], [1.328, 3.182, 18.066], [3.49, 3.182, 18.068], [3.978, 4.785, 17.13], [0.466, 4.757, 17.018], [1.21, 1.609, 20.835], [3.155, 1.72, 20.905], [3.906, 3.182, 19.946], [0.558, 3.182, 20.028], [1.275, 6.364, 18.05], [3.412, 0.0, 17.928], [3.978, 1.579, 17.13], [0.467, 1.607, 17.018], [1.21, 4.755, 20.835], [3.155, 4.644, 20.905], [3.928, 0.0, 19.951], [0.587, 0.0, 20.044], [6.457, 3.182, 18.077], [8.383, 3.182, 18.085], [8.971, 4.766, 17.143], [5.898, 4.776, 17.135], [6.527, 1.606, 20.813], [8.409, 1.603, 20.808], [9.015, 3.182, 19.915], [5.844, 3.182, 19.924], [6.52, 0.0, 18.053], [8.43, 0.0, 18.071], [8.971, 1.598, 17.143], [5.898, 1.588, 17.135], [6.527, 4.758, 20.813], [8.409, 4.761, 20.808], [9.007, 0.0, 19.923], [6.061, 0.0, 19.905]]}, "superlattice_after_relaxing": {"cell_A": [[10.362, 0.0, 0.0], [0.0, 6.364, 0.0], [0.0, 0.0, 21.735]], "symbols": ["Al", "N", "Al", "N", "Ga", "N", "Al", "N", "Al", "N", "Ga", "N", "Ga", "N", "Al", "N", "Ga", "N", "Al", "N", "Al", "N", "Ga", "N", "Al", "N", "Ga", "N", "Al", "N", "Ga", "N", "Al", "N", "Al", "N", "Ga", "N", "Al", "N", "Al", "N", "Ga", "N", "Ga", "N", "Al", "N", "Ga", "N", "Al", "N", "Al", "N", "Ga", "N", "Al", "N", "Ga", "N", "Al", "N", "Ga", "N", "In", "N", "Al", "N", "Al", "N", "Al", "N", "In", "N", "Al", "N", "Al", "N", "In", "N", "Al", "N", "Al", "N", "Al", "N", "Al", "N", "Al", "N", "Al", "N", "Al", "N", "Al", "N", "In", "N", "Al", "N", "Al", "N", "Al", "N", "In", "N", "Al", "N", "Al", "N", "In", "N", "Al", "N", "Al", "N", "Al", "N", "Al", "N", "Al", "N", "Al", "N", "Al", "N", "Al", "N"], "positions_A": [[1.286, 0.009, 1.783], [3.224, 0.038, 1.781], [3.849, 1.625, 0.91], [0.627, 1.599, 0.958], [1.307, 4.772, 4.462], [3.301, 4.775, 4.465], [3.886, 6.362, 3.572], [0.658, 6.363, 3.551], [1.287, 3.175, 1.803], [3.211, 3.145, 1.845], [3.856, 4.74, 0.91], [0.693, 4.767, 0.959], [1.309, 1.593, 4.455], [3.29, 1.589, 4.428], [3.898, 3.184, 3.596], [0.64, 3.184, 3.559], [6.451, 0.008, 1.746], [8.424, 0.036, 1.719], [9.063, 1.603, 0.867], [5.78, 1.633, 0.833], [6.437, 4.775, 4.468], [8.362, 4.775, 4.496], [9.044, 6.362, 3.57], [5.806, 6.363, 3.602], [6.443, 3.174, 1.761], [8.361, 3.145, 1.728], [9.066, 4.762, 0.865], [5.847, 4.734, 0.833], [6.438, 1.589, 4.46], [8.35, 1.588, 4.457], [9.028, 3.183, 3.57], [5.827, 3.184, 3.572], [1.293, 3.193, 7.121], [3.227, 3.225, 7.179], [3.88, 4.777, 6.275], [0.624, 4.775, 6.288], [1.306, 1.582, 9.775], [3.315, 1.571, 9.842], [3.882, 3.188, 8.974], [0.67, 3.183, 8.879], [1.294, 6.354, 7.116], [3.218, 6.321, 7.171], [3.883, 1.588, 6.288], [0.691, 1.59, 6.294], [1.307, 4.782, 9.782], [3.313, 4.793, 9.856], [3.896, -0.006, 8.946], [0.653, -0.001, 8.863], [6.464, 3.191, 7.173], [8.433, 3.222, 7.143], [9.053, 4.779, 6.264], [5.794, 4.808, 6.261], [6.448, 1.585, 9.863], [8.346, 1.589, 9.883], [9.056, 3.187, 8.992], [5.801, 3.183, 9.028], [6.457, 6.353, 7.167], [8.373, 6.322, 7.136], [9.057, 1.585, 6.275], [5.858, 1.556, 6.267], [6.448, 4.778, 9.869], [8.344, 4.774, 9.897], [9.041, -0.006, 8.975], [5.823, -0.002, 8.972], [1.329, 6.364, 12.576], [3.488, 0.0, 12.592], [4.002, 1.573, 11.625], [0.469, 1.567, 11.493], [1.228, 4.79, 15.362], [3.17, 4.894, 15.408], [3.915, -0.001, 14.461], [0.571, -0.001, 14.55], [1.265, 3.181, 12.541], [3.404, 3.18, 12.372], [4.002, 4.789, 11.632], [0.468, 4.796, 11.498], [1.228, 1.573, 15.361], [3.169, 1.468, 15.406], [3.924, 3.181, 14.416], [0.605, 3.182, 14.558], [6.474, -0.0, 12.622], [8.4, 0.0, 12.627], [8.968, 1.578, 11.674], [5.909, 1.589, 11.698], [6.534, 4.786, 15.332], [8.421, 4.782, 15.329], [9.029, -0.0, 14.445], [5.854, -0.001, 14.455], [6.536, 3.181, 12.587], [8.45, 3.18, 12.604], [8.968, 4.785, 11.681], [5.908, 4.774, 11.702], [6.534, 1.577, 15.331], [8.421, 1.581, 15.327], [9.023, 3.181, 14.448], [6.062, 3.182, 14.429], [1.333, 3.181, 18.117], [3.494, 3.178, 18.058], [3.984, 4.784, 17.13], [0.488, 4.758, 17.049], [1.228, 1.619, 20.912], [3.15, 1.741, 20.888], [3.925, 3.176, 19.922], [0.547, 3.181, 20.095], [1.282, 6.364, 18.107], [3.418, 0.001, 17.935], [3.984, 1.578, 17.125], [0.488, 1.605, 17.048], [1.23, 4.749, 20.898], [3.138, 4.628, 20.83], [3.942, 0.011, 19.966], [0.583, 0.004, 20.126], [6.47, 3.18, 18.065], [8.397, 3.178, 18.076], [8.987, 4.767, 17.15], [5.906, 4.777, 17.141], [6.523, 1.614, 20.803], [8.429, 1.606, 20.804], [9.018, 3.176, 19.897], [5.859, 3.18, 19.897], [6.53, 0.002, 18.05], [8.444, 0.003, 18.069], [8.988, 1.597, 17.146], [5.905, 1.587, 17.138], [6.525, 4.753, 20.786], [8.419, 4.76, 20.748], [9.01, 0.007, 19.916], [6.075, 0.005, 19.898]]}, "run_times": ["r²SCAN+rVV10 relaxation of the 32-atom cell in our DFT code (32 atoms): 14 s on 16 vCPUs (Intel Xeon).", "HSE06 levels of the 32-atom cell in our DFT code (32 atoms): 29 s on 16 vCPUs (Intel Xeon).", "r²SCAN+rVV10 relaxation of a random cell of 256 atoms in our DFT code, 12 runs (256 atoms): 93 to 431 s each on 32 vCPUs (AMD EPYC, Intel Xeon).", "HSE06 levels of a random cell of 256 atoms in our DFT code, 6 runs (256 atoms): 80 to 295 s each on 32 vCPUs (AMD EPYC, Intel Xeon).", "HSE06 levels of a random cell of 256 atoms in our DFT code, 6 runs (256 atoms): 13 to 19 s each on one H100."]}